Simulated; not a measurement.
{"formula": "Sn", "space_group": "Fd-3m", "property": "the elastic constants, and the bulk, shear and Young's moduli", "method": {"name": "small strains, starting from the crystal as relaxed in rev-vdW-DF2", "program": "VASP 6.6.1", "run_in": "rev-vdW-DF2", "as_run": ["VASP strained the relaxed crystal, in rev-vdW-DF2."], "in_general": "The cell is strained slightly along each independent direction, its atoms are relaxed, and the elastic constants are read from the stresses, in the ground state's own method and magnetic order. The moduli are Hill's means for a dense polycrystal at 0 K. They say how a perfect crystal gives at first, and nothing of when it yields or breaks. Our DFT code, VASP or ABINIT gives the forces and stresses, and our own scripts fit the constants to them. Outside our DFT code they also relax the atoms, and they correct VASP's stress for its cutoff."}, "notes": ["VASP strained the relaxed crystal, in rev-vdW-DF2."], "structure": {"origin_choice": 2, "cell": {"a": 6.606}, "sites": [["Sn", "8a", 0.125, 0.125, 0.125]], "relaxed_in": "rev-vdW-DF2", "starting_structure": "a measured one from the Crystallography Open Database"}, "values": {"bulk_modulus_in_GPa": 38, "shear_modulus_in_GPa": 20, "Young's_modulus_in_GPa": 51}, "notes_on_the_results": {"notes": ["Elastic constants in GPa (atoms relaxed under strains of about 2%): C₁₁ = 56.3, C₁₂ = 28.1, C₄₄ = 25.6.", "A polycrystal, by Hill's mean: bulk modulus 37.5 GPa, shear modulus 20.2 GPa, Young's modulus 51.3 GPa, Poisson's ratio 0.27."]}, "run_times": {"this_calculation": ["The learned potential PET-OMat, finite-difference Hessian to precondition DFT's relaxation, 2 runs (2 atoms): 11 s each on 4 vCPUs (AMD EPYC).", "VASP, rev-vdW-DF2 relaxation in a fixed cell for the elastic constants, 2 runs (2 atoms, 18×18×18 k-mesh, 3 steps): 5.8 to 6.7 min each on 16 vCPUs (AMD EPYC).", "Together these used 3.4 vCPU-hours."]}}